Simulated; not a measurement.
{"formula": "NbBi2", "space_group": "I4/mcm", "property": "relaxed structure and formation energy", "method": {"name": "r²SCAN+rVV10", "program": "dft"}, "notes": ["A learned potential took the relaxation's first steps, and DFT finished it. No distortion of lower symmetry was looked for, except any that an order of spins or orbitals brings, so the crystal may be unstable against one.", "The values with spin–orbit coupling rest on a further run, with no atom moved. All the others leave it out. In our tests on four compounds of Pb, formation energies lay 0.12 eV per atom below measured enthalpies on average without the coupling, and 0.03 below with it.", "The hull is built from a list of measured and predicted phases of these elements, in the same method. Most of those were relaxed by a learned potential and then loosely by DFT, which in a few left the potential's cell as it was.", "In our tests the cohesive energies of 22 transition metals missed by 0.4 eV per atom on average, and a compound carries its elements' errors in proportion.", "Without spin–orbit coupling, which lowers free atoms of Tl, Pb, Bi and Po, the cohesive energy is too high.", "The states at the Fermi level are averaged over about 0.1 eV.", "The formation energy is relative to bcc Nb and rhombohedral Bi."], "values": {"formation_energy_eV_per_atom": 0.047, "energy_above_hull_meV_per_atom": 88, "cohesive_energy_eV_per_atom": 3.91, "band_gap_eV": 0.0, "states_at_fermi_level_per_eV_per_atom": 0.68, "unenhanced_sommerfeld_coefficient_mJ_per_K2_per_mol_of_atoms": 1.61, "density_g_per_cm3": 11.61, "volume_Å3_per_atom": 24.35, "magnetic_order": "none", "formation_energy_with_spin_orbit_eV_per_atom": 0.094, "band_gap_with_spin_orbit_eV": 0.0, "states_at_fermi_level_with_spin_orbit_per_eV_per_atom": 0.67, "dimensions_of_bonding": 3, "is_polar": false, "nearest_neighbours_Å": {"Nb–Nb": 2.97, "Nb–Bi": 3.04}, "neighbours": {"Nb": "2 Nb at 2.97 Å and 8 Bi at 3.04 Å", "Bi": "4 Nb at 3.04 Å and 3 Bi (1 at 3.09 and 2 at 3.51 Å)"}, "lowest_mixture_of_other_formulas": [{"formula": "Nb3Bi2", "space_group": "I4/mmm", "share_of_atoms": 0.556, "formation_energy_eV_per_atom": -0.073, "structure_is_from": "our own calculations"}, {"formula": "Bi", "share_of_atoms": 0.444}], "energy_above_that_mixture_meV_per_atom": 88}, "structure": {"cell": {"a": 7.016, "c": 5.936}, "sites": [["Nb", "4a", 0, 0, 0.25], ["Bi", "8h", 0.1557, 0.6557, 0]], "relaxed_in": "r²SCAN+rVV10", "before_relaxation": {"source": "a calculated one from the Alexandria database", "space_group": "I4/mcm", "cell": {"a": 7.12, "c": 5.944}, "sites": [["Nb", "4a", 0, 0, 0.25], ["Bi", "8h", 0.1559, 0.6559, 0]]}}, "notes_on_the_results": {"notes": ["Another structure of this formula, one built by analogy with a form of NbSb₂, in space group C2/m, lies 44 meV per atom below the crystal. That structure has a formation energy of 0.003 eV per atom and 25.1 Å³ per atom, and is listed with 6 atoms in its primitive cell. On its own mesh of k-points, that structure's gap is zero in r²SCAN+rVV10.", "No lower state came from starting with parallel or opposed spins."], "on_the_method": {"known_error": "On compounds with a large volume per atom in our tests, it missed measured formation enthalpies by 0.06 eV per atom and volumes by 1.7% on average. Its competing phases and elements may have used any of our builds. Put on one zero, their energies agreed within 0.13 meV per atom in nine of ten, but about one magnetic run in fifty ended in another state."}}, "run_times": {"relaxation_and_ground_state": ["The learned potential PET-MAD, first guess at the structure, which DFT may not use (6 atoms): 12 s on 4 vCPUs (Intel Xeon).", "r²SCAN+rVV10 single point, 9 runs: from 7 s (6 atoms, 4×4×4 k-mesh, spin-polarised) to 31 s (12 atoms, 108 k-points, spin-polarised, light settings) on 4 vCPUs (Intel Xeon), summing to 1.9 min.", "r²SCAN+rVV10 single point, 2 runs (12 atoms, 108 k-points, spin-polarised, light settings): 8 to 24 s each on 16 vCPUs (Intel Xeon).", "r²SCAN+rVV10 relaxation (6 atoms, 256 k-points, 5 steps): 15 s on 4 vCPUs (Intel Xeon).", "r²SCAN+rVV10 single point with band energies (6 atoms, 7×7×7 k-mesh, bands at 149 k-points): 14 s on 16 vCPUs (Intel Xeon).", "r²SCAN+rVV10 single point with density of states (6 atoms, 5×5×5 k-mesh, 10×10×10 k-mesh for the density of states): 11 s on 4 vCPUs (Intel Xeon).", "r²SCAN+rVV10+SOC single point with density of states (6 atoms, 5×5×5 k-mesh, 10×10×10 k-mesh for the density of states): 22 s on 16 vCPUs (Intel Xeon).", "Together these used 28 vCPU-minutes."]}}